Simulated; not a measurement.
{"formula": "Pb2Ti3O8", "space_group": "C2/m", "property": "self-trapping of a carrier as a small polaron", "of": {"carrier": "hole"}, "method": {"name": "r²SCAN+rVV10 supercell at one k-point, searched from several distortions in PBEsol, with the carrier's self-interaction avoided by taking its energy from an orbital of the distorted, neutral cell and its forces from a run with a twentieth of it, and corrected for the cell's size", "program": "VASP 6.6.1, with our DFT code for the permittivities, and pydefect 0.10.1 for the correction", "known_error": "In 34 cases in oxides and halides, of which only three were free holes, it agreed with measurement on whether a carrier traps itself."}, "notes": ["A starting distortion around a single atom was calculated for O and Pb, and for no other element.", "Only a few of the crystal's bonds and sites were distorted, so a trap elsewhere isn't ruled out.", "The values leave out spin–orbit coupling.", "The remaining notes are on the crystal's structure and ground state.", "The gap in r²SCAN+rVV10 is typically 20 to 30% too narrow, by our tests."], "caution": "Some of these results are doubtful; see the notes after them.", "structure": {"cell": {"a": 12.214, "b": 5.999, "c": 5.133, "beta": 109.71}, "sites": [["Pb", "4i", 0.2933, 0, 0.8368], ["Ti", "2a", 0, 0, 0], ["Ti", "4h", 0, 0.2591, 0.5], ["O", "4i", 0.0874, 0, 0.3974], ["O", "4i", 0.4022, 0, 0.5365], ["O", "8j", 0.0905, 0.2273, 0.8908]], "relaxed_in": "r²SCAN+rVV10", "starting_structure": "a calculated one, made by putting other elements into a structure from the Materials Project or the Crystallography Open Database and relaxing it with the learned potential PET-OMat"}, "values": {"trapping_energy_eV": 0.0}, "ground_state": {"method": "r²SCAN+rVV10", "program": "our DFT code", "energy_above_hull_meV_per_atom": 39, "magnetic_order": "none"}, "notes_on_the_results": {"notes": ["The supercell has 65 atoms, and its images lie 9.7 Å apart. In that cell, at one mean-value k-point, away from Γ, VASP relaxed six starting distortions with PBEsol, and then with r²SCAN+rVV10 the two lowest that stayed localised and the likeliest that didn't. In r²SCAN+rVV10, at that k-point, the undistorted cell's highest filled orbital is 66% on O, 24% on Pb and 11% on Ti, counting only what lies within spheres about the atoms.", "No self-trapped hole was found. Held on and around one Pb (one with 3 O neighbours), it costs 0.08 eV more than a free hole at the valence-band top, and is on the verge of spreading out. So the trapping energy is given as 0, though that cost is within this method's error. A large polaron, wider than the cell, isn't ruled out."]}, "run_times": {"this_property": ["Our DFT code, r²SCAN single point, 2 runs (13 atoms): 8 s (60 k-points) and 14 s (240 k-points) on 4 vCPUs (Intel Xeon 6975P-C).", "Our DFT code, r²SCAN single point with band energies, 2 runs (13 atoms, 60 k-points): 10 s (bands at 10 k-points) and 32 s (bands at 116 k-points) on 4 vCPUs.", "Our DFT code, r²SCAN DFPT Γ-point phonons, permittivity and Born charges with their ground state (13 atoms, 84 k-points, further k-points of its own for the field's response): 1.9 min on 4 vCPUs (Intel Xeon Platinum 8488C).", "pydefect, finite-size charge corrections, 9 runs: 3 to 6 s each on 4 vCPUs (AMD EPYC), summing to 39 s."]}}